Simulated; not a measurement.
{"formula": "Li2PuN2", "space_group": "P-3m1", "property": "Bader charges", "method": {"name": "r²SCAN, with Bader's analysis of the density", "program": "our DFT code", "known_error": "In our tests on over 100 crystals, our DFT code's and VASP's mean charges of an element differed by 0.01 e in the median, and by about 0.3 e at most, in perchlorates, where our DFT code's match a calculation with all the electrons."}, "notes": ["A Bader charge is not an oxidation state: in a salt it's usually smaller, and in an alloy it also counts how the atoms share the space.", "Our own script averages the atoms' charges, and gives any maximum of the density on a bond between two like atoms of a non-metal or metalloid to those atoms.", "Electrons between the atoms, as in an electride, count as an atom's unless the density has a maximum there.", "The values leave out spin–orbit coupling.", "The remaining notes are on the crystal's structure and ground state.", "A partly filled 5f shell has several states in r²SCAN, and a calculation can end in one that is up to 0.1 eV per atom above the lowest, with another gap and another ranking of the magnetic orders. In our tests, r²SCAN's volumes for metals with moments on plutonium ran from 6% too small to 10% too large.", "The ground state's moments on plutonium are the spins alone, without the orbital moments that spin–orbit coupling brings. The real moments on plutonium, and their order, may be quite different, and in many such metals they vanish.", "DFT can miss strong correlation in the 5f bands of plutonium, so the real states at the Fermi level may be quite different.", "r²SCAN can give a metal moments that are too large, or that the real one lacks, and can choose the wrong order."], "caution": "The crystal's structure or ground state is in some doubt; see the notes after the results.", "structure": {"cell": {"a": 3.498, "c": 5.467}, "sites": [["Li", "2d", "1/3", "2/3", 0.3939], ["Pu", "1a", 0, 0, 0], ["N", "2d", "1/3", "2/3", 0.7728]], "relaxed_in": "r²SCAN", "starting_structure": "a calculated one, made by putting other elements into a structure from the Materials Project or the Crystallography Open Database and relaxing it with the learned potential PET-OMat"}, "values": {"mean_charges_e": {"Li": 0.85, "Pu": 1.95, "N": -1.83}, "mean_basin_volumes_Å3": {"Li": 3.2, "Pu": 16.8, "N": 17.4}}, "ground_state": {"method": "r²SCAN", "program": "our DFT code", "energy_above_hull_meV_per_atom": 0, "magnetic_order": "ferromagnetic"}, "notes_on_the_results": {"notes": ["The remaining notes are on the crystal's structure and ground state.", "A distortion to a lower symmetry strains the crystal by up to 0.8% and shifts atoms by up to 0.03 Å, which is averaged out in the structure that is given.", "The ground state's bands, in r²SCAN, touch or overlap only slightly, and that functional can close a real gap."]}, "run_times": {"this_property": ["Our DFT code, r²SCAN single point with Bader charges (5 atoms, 1,440 k-points, spin-polarised): 33 s on 16 vCPUs (Intel Xeon)."]}}